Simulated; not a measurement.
{"formula": "Nb8Ge", "space_group": "Fmmm", "property": "electron–phonon coupling and superconductivity", "method": {"name": "Harmonic phonons and their coupling to the electrons by linear response in r²SCAN, without spin–orbit coupling, and then the isotropic Eliashberg equations, with an assumed μ* of 0.13, the conventional value (arXiv:cond-mat/9604124), which we take at the phonons' root mean square energy", "program": "dft", "known_error": "In our tests on 39 superconductors it gave 0.3 to 5.5 times the measured transition temperature, and typically 1.3 times, on 20 its λ was typically 1.5 times the value inferred from experiment, and a few metals that hardly superconduct, or don't, got transitions of up to 12 K."}, "notes": ["The mesh of phonons stands for a supercell 14 Å wide. The electrons' smearing of 0.4 eV, with which the phonons were calculated, can hide a weak charge-density wave. For the sums over the Fermi surface, the phonons and their coupling were interpolated onto a much denser mesh.", "Our own script gets the gap at 0 K, which is Δ and not 2Δ, from the isotropic transition by Mitrović's fit, the coherence length from that gap, and the penetration depth from λ and the plasma energy, as means over directions for a crystal without defects."], "caution": "Some of these results are doubtful; see the notes after them.", "values": {"electron_phonon_coupling_lambda": 0.83, "lambda_by_the_element_that_moves": {"Nb": 0.72, "Ge": 0.11}, "three_lowest_branches_share_of_lambda_percent": 32, "most_strongly_coupled_share_of_the_zone_that_gives_half_of_lambda_percent": 44, "superconducting_temperature_K": 6.4, "superconducting_temperature_at_other_mu_star_K": {"0.10": 8.1, "0.16": 4.9}, "superconducting_temperature_anisotropic_K": 6.4, "superconducting_temperature_by_mcmillans_formula_K": 6.8, "superconducting_temperature_by_allen_and_dynes_formula_K": 7.0, "superconducting_gap_meV": 1.0, "gap_spread_percent": 35, "london_penetration_depth_nm": 75, "coherence_length_nm": 38, "sommerfeld_coefficient_with_phonon_enhancement_mJ_per_K2_per_mol_of_formula_units": 30, "states_of_both_spins_at_fermi_level_per_eV_per_atom": 0.76, "plasma_energy_eV": 3.6, "root_mean_square_fermi_speed_1e6_m_per_s": 0.34, "coupling_weighted_logarithmic_mean_phonon_energy_meV": 14, "coupling_weighted_root_mean_square_phonon_energy_meV": 17, "lambda_times_mean_square_phonon_energy_meV2": 230, "phonon_energy_below_which_half_of_lambda_lies_meV": 15, "highest_phonon_energy_meV": 29}, "structure": {"cell": {"a": 4.63, "b": 9.849, "c": 13.966}, "sites": [["Nb", "8h", 0, 0.3302, 0], ["Nb", "8i", 0, 0, 0.3376], ["Nb", "16m", 0, 0.1649, 0.1651], ["Ge", "4a", 0, 0, 0]], "relaxed_in": "r²SCAN", "starting_structure": "a calculated one from the Alexandria database"}, "ground_state": {"method": "r²SCAN", "program": "dft", "energy_above_hull_meV_per_atom": 95, "magnetic_order": "none"}, "notes_on_the_results": {"notes": ["The density of states is averaged over much less than 0.1 eV, and a mean over that range differs from it.", "The anisotropic transition temperature is from equations that let the gap vary over the Fermi surface, and follow the density of states away from the Fermi level. At a quarter of that temperature, the middle 90% of the states at the Fermi level have gaps of 0.80 to 1.16 meV, a spread of 35% of their mean.", "With an eighth of the points on the mesh for the Fermi surface, λ comes out within 1%, and the transition 0.1 K lower. The full mesh's density of states is within 3% of the converged one. The phonons' own mesh wasn't refined. At q = (0, 0, 1), q = (0, 1, 1), q = (0.5, 0.5, 0.5) and q = (0.5, 0.5, 1.5) in the reciprocal axes of the cell that is given, where a distortion would double the primitive cell, the phonons are merely interpolated, so an instability there could be missed."]}, "run_times": {"this_property": ["r²SCAN single point, 2 runs (9 atoms): 3 s (75 k-points) and 13 s (648 k-points) on 4 vCPUs (AMD EPYC).", "r²SCAN relaxation (9 atoms, 240 k-points, 5 steps): 4 s on 16 vCPUs (AMD EPYC).", "r²SCAN DFPT electron–phonon coupling with its ground state, Boltzmann resistivity and Eliashberg equations (9 atoms, 96 k-points, 12-point q-mesh, 2,592-point fine k- and q-mesh): 40 min on 60 vCPUs (AMD EPYC).", "Together these used 40 vCPU-hours."]}}